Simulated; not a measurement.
{"formula": "LaYZn2As2O2", "space_group": "P4mm", "property": "point defect", "of": {"defect": "Zn vacancy"}, "method": {"name": "HSE06 supercell at one k-point, with the atoms held where r²SCAN left them after a search in PBEsol, and corrected for its size", "program": "VASP 6.6.1, with our DFT code for the band gap and the permittivities, and pydefect 0.10.1 for the correction"}, "notes": ["Charges from +2 to −2 were calculated, in a supercell of 64 atoms whose images lie 11.4 Å apart. There, at one mean-value k-point, away from Γ, VASP relaxed 24 defect structures with PBEsol, and then, with r²SCAN, the best at each charge that the defect held. A relaxation stops, often at its first step in the second functional, once it is predicted to gain under 4 meV more in the first or 8 meV in the second, and that gain is counted. One that runs out of steps may have up to 50 meV left. The size correction (after Kumagai and Oba) uses a static permittivity of 19 to 28 by axis.", "At a charge of 0 or above, the vacancy's holes can bond the anions around it in many ways. So further starting structures brought those anions together, or moved one towards the empty site. The most promising new structures, if any, were also relaxed in r²SCAN, and count where it finds them clearly lower. A still lower one isn't ruled out.", "The remaining notes are on the crystal's structure and ground state.", "The gap in r²SCAN is typically 20 to 30% too narrow, by our tests."], "caution": "Some of these results are doubtful; see the notes after them.", "structure": {"cell": {"a": 4.014, "c": 9.005}, "sites": [["La", "1a", 0, 0, 0], ["Y", "1b", 0.5, 0.5, 0.2555], ["Zn", "2c", 0.5, 0, 0.6294], ["As", "1a", 0, 0, 0.456], ["As", "1b", 0.5, 0.5, 0.8042], ["O", "2c", 0.5, 0, 0.1415]], "relaxed_in": "r²SCAN", "starting_structure": "a calculated one from the Open Quantum Materials Database"}, "values": {"host_band_gap_eV": 1.57, "stable_charges": [0, -2], "transition_levels": [{"charges": "0/-2", "above_valence_band_eV": 0.19, "below_conduction_band_eV": 1.38}]}, "ground_state": {"method": "r²SCAN", "program": "our DFT code", "energy_above_hull_meV_per_atom": 10, "magnetic_order": "none"}, "notes_on_the_results": {"notes": ["VASP then ran HSE06 on three of the defect's structures and on the perfect cell, with the atoms held. Those are the states that were stable in r²SCAN or might become so, and the hybrid hasn't tested any other charge. The valence-band top is the perfect cell's highest level, moved by r²SCAN's step from its k-point to the true top, and the gap of 1.6 eV is HSE06's by our DFT code.", "A carrier is widely spread in the hybrid. In so small a cell its exchange with itself and the size correction then make its level too deep, so that isn't settled.", "A charge of +1 isn't counted, since its last carriers are probably the band's own, which only so small a cell holds near the defect.", "As the Fermi level rises through the gap, the defect's charge seems to go from +1 to 0, then −2. (+1/0) isn't settled, and came out 0.03 eV above the valence-band top and 1.54 eV below the conduction-band bottom. (0/−2) lies 0.19 eV above the valence-band top and 1.38 eV below the conduction-band bottom. It takes more than one electron at once (negative U), and there the charge −1 lies 0.13 eV higher by a hydrogen-like estimate.", "Counting from the valence-band top, the study from r²SCAN's energies, in the same gap, has (0/−2) at 0.14 eV.", "At a charge of −2, its 4 nearest As (at first 2.55 Å away) move about 0.05 Å outwards, and its 4 nearest Zn (at first 2.84 Å away) move about 0.2 Å inwards. At a charge of 0, its 4 nearest As (at first 2.55 Å away) move by up to 0.1 Å outwards and 0.6 Å inwards, and its 4 nearest Zn (at first 2.84 Å away) move about 0.2 Å inwards, and two As have formed a bond of 2.75 Å. At a charge of +1, with one unpaired electron and 56% of the atoms' spin on four As, its 4 nearest As (at first 2.55 Å away) move by up to 0.1 Å outwards and 0.6 Å inwards, and its 4 nearest Zn (at first 2.84 Å away) move about 0.2 Å inwards, and two As have formed a bond of 2.73 Å.", "At a charge of +1 a carrier has a wide orbital, which in so small a cell gains up to 0.11 eV too much by exchange with itself, so it may be bound that much less."], "on_the_method": {"known_error": "This sort of defect wasn't checked systematically, but donors' levels deeper than 0.1 eV were 0.3 eV from measured ones on average, and anion vacancies' 0.5 eV."}}, "run_times": {"this_property": ["Our DFT code, r²SCAN single point (8 atoms, 64 k-points): 22 s on 4 vCPUs (Intel Xeon).", "Our DFT code, HSE06 single point with band energies (8 atoms, 147 k-points, bands at 1 k-point): 1.8 min on 16 vCPUs (Intel Xeon).", "Our DFT code, r²SCAN single point with band energies (8 atoms, 128 k-points, bands at 4 k-points): 14 s on 4 vCPUs (Intel Xeon).", "Our DFT code, r²SCAN DFPT Γ-point phonons, permittivity and Born charges with their ground state (8 atoms, 144 k-points, 486-point k-mesh for the density and further k-points of its own for the field's response): 90 s on 16 vCPUs (Intel Xeon).", "pydefect, finite-size charge corrections, 23 runs: 1 to 4 s each on 4 vCPUs, summing to 39 s.", "Its runs, timed or not, include those on the perfect crystal, and the semilocal search for the defect's structures."]}}